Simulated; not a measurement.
{"formula": "La4MgAg", "space_group": "P4/mmm", "property": "electric field gradients and quadrupole couplings", "method": {"name": "r²SCAN", "program": "dft", "known_error": "In our tests on 74 crystals, none a known magnet or with a U, 83 quadrupole couplings lay typically 10% from the measured ones, but small ones can be far off, and in four salts with nearly degenerate d orbitals Fe's Mössbauer splittings were mostly 1.6 to 3 times too large."}, "notes": ["The gradients are for atoms at rest. Vzz is the tensor's principal value of largest size. A coupling is the size of eQVzz/h, for the isotope's tabulated quadrupole moment Q (Stone, IAEA, INDC(NDS)-0833, 2021). A site's number counts its element's sites in the structure's order.", "The gradients are those of the magnetic state, whose order, uneven filling of the orbitals or slight distortion can give a site a gradient or an asymmetry that the structure's symmetry forbids. Where it makes a site's atoms differ, the largest is given. An NQR line leaves out the hyperfine field of that order, which would split it.", "The remaining notes are on the crystal's structure and ground state.", "r²SCAN can give a metal moments that are too large, or that the real one lacks, and can choose the wrong order."], "caution": "Some of these results are doubtful; see the notes after them.", "structure": {"cell": {"a": 3.883, "c": 12.933}, "sites": [["La", "2g", 0, 0, 0.358], ["La", "2h", 0.5, 0.5, 0.1592], ["Mg", "1a", 0, 0, 0], ["Ag", "1d", 0.5, 0.5, 0.5]], "relaxed_in": "r²SCAN", "starting_structure": "a calculated one from the Alexandria database"}, "values": {"sites": {"La1": {"Vzz_1e21_V_per_m2": 3.91, "asymmetry": 0.0, "Vzz_axis": "along c (towards a neighbouring La)", "isotope": "139La", "quadrupole_coupling_size_MHz": 19.5, "highest_NQR_line_MHz": 4.18}, "La2": {"Vzz_1e21_V_per_m2": 1.35, "asymmetry": 0.0, "Vzz_axis": "along c", "isotope": "139La", "quadrupole_coupling_size_MHz": 6.74, "highest_NQR_line_MHz": 1.44}, "Mg": {"Vzz_1e21_V_per_m2": -0.16, "asymmetry": 0.0, "isotope": "25Mg", "quadrupole_coupling_size_MHz": 0.747, "highest_NQR_line_MHz": 0.224}, "Ag": {"Vzz_1e21_V_per_m2": -4.9, "asymmetry": 0.0}}}, "ground_state": {"method": "r²SCAN", "program": "dft", "energy_above_hull_meV_per_atom": 12, "magnetic_order": "ferromagnetic", "kind_of_order_is_decided_in_this_method": false}, "notes_on_the_results": {"notes": ["At Mg and Ag, a coarser mesh of k-points may change the gradient by up to a quarter, or by 0.04 × 10²¹ V/m² where it is small."]}, "run_times": {"this_property": ["r²SCAN single point with electric field gradients, 2 runs (6 atoms, spin-polarised): 35 s (972 k-points) and 54 s (2,048 k-points) on 16 vCPUs (AMD EPYC)."]}}